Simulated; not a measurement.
{"formula": "MoSeS", "space_group": "P-3m1", "property": "point defect", "of": {"defect": "N on S's site"}, "method": {"name": "r²SCAN+rVV10 supercell at one k-point, searched from several starting structures in PBEsol, corrected for its size, and set against HSE06's band edges", "program": "VASP 6.6.1, with our DFT code for the band edges and the permittivity, and pydefect 0.10.1 for the correction", "known_error": "Twenty-four acceptors' levels were 0.26 eV from measured ones on average, and mostly too deep; formation energies were 0.5 eV off for Schottky and Frenkel pairs, nearly all in halides, and a like calculation of neutral oxygen vacancies was 0.8 eV off."}, "notes": ["Charges from +1 to −1 were calculated, in a supercell of 54 atoms whose images lie 9.7 Å apart. There, at one mean-value k-point, away from Γ, VASP relaxed eight defect structures with PBEsol, and then, with r²SCAN+rVV10, the best at each charge that the defect held. A relaxation stops, often at its first step in the second functional, once it is predicted to gain under 4 meV more in the first or 8 meV in the second, and that gain is counted. One that runs out of steps may have up to 50 meV left. The size correction (after Kumagai and Oba) uses a static permittivity of 6.3 to 15.8 by axis.", "N₂ is taken as no richer than at 1000 K and 1 bar, and all else is at 0 K."], "caution": "Some of these results are doubtful; see the notes after them.", "structure": {"cell": {"a": 3.238, "c": 12.775}, "sites": [["Mo", "2d", "1/3", "2/3", 0.2401], ["Se", "2d", "1/3", "2/3", 0.6276], ["S", "2d", "1/3", "2/3", 0.8791]], "relaxed_in": "r²SCAN+rVV10", "starting_structure": "a calculated one from the Open Quantum Materials Database"}, "values": {"host_band_gap_eV": 1.26, "stable_charges": [0, -1], "transition_levels": [{"charges": "0/-1", "above_valence_band_eV": 0.3, "below_conduction_band_eV": 0.96, "kind": "probably a shallow acceptor"}], "formation_energy_with_fermi_level_at_valence_band_top_eV": {"0": 1.64, "-1": 1.94}, "formation_energy_with_fermi_level_in_mid_gap_eV": 1.3, "growth_for_these_energies": {"favours_the_defect": "most", "chemical_potentials_from_elements_at_0_K_eV": {"N": -1.03, "S": -1.38}, "in_equilibrium_with": ["the phases into which the crystal would decompose, in its place", "N₂ gas at 1000 K and 1 bar", "solid MoS₂ from the Materials Project", "solid Mo₅N₆ (structure by analogy)"]}, "unpaired_electrons": {"0": 1, "-1": 0}}, "ground_state": {"method": "r²SCAN+rVV10", "program": "our DFT code", "energy_above_hull_meV_per_atom": 10, "magnetic_order": "none"}, "notes_on_the_results": {"notes": ["Aligned by the mean electrostatic potential, HSE06's valence-band top lies 0.25 eV below r²SCAN+rVV10's, and its conduction-band bottom 0.18 eV above r²SCAN+rVV10's, whose gap is 0.83 eV with the supercell's settings. Unless it is said below, a deep level stays put while those edges move, so its depth changes by that edge's shift.", "At a charge of 0 the hole has a wide orbital made of the band's own states, so that hole's energy is counted from the valence-band top, and moves with it from r²SCAN to HSE06.", "At a charge of −1, it has 3 Mo at 2.01 Å, where S had 3 Mo at 2.41 Å, and lies 0.5 Å off the site. At a charge of 0, with one unpaired electron and 58% of the atoms' spin on three Mo and one N, it has 3 Mo at 2.01 Å, where S had 3 Mo at 2.41 Å, and lies 0.5 Å off the site.", "These energies put the crystal 10 meV per atom above its competing phases of other formulas, which is within the functional's error, so it is taken as level with them, which narrows the chemical potentials' range or fixes them.", "The following capture's numbers are only for information, and aren't settled, since a carrier has a wide orbital, which so small a cell confines. At a charge of 0 the defect can capture an electron from the conduction-band bottom, which frees 0.96 eV. The atoms then move, by 1.6 amu^½ Å in mass-weighted distance, and give 0.03 eV to phonons, so the emission peaks at 0.93 eV. They relax too little within the cell for the phonons' energy to be told from noise, but by a classical estimate the band is 0.10 eV wide at half its height at 300 K. As it came, that energy is 44 meV, for a Huang–Rhys factor of 0.7, which is only for information. The two states' parabolas cross 6.9 eV up, which is the classical barrier to capture without light. Any error in HSE06's gap passes into these energies.", "These further numbers aren't settled. At a charge of 0 the search for a trapped hole found one that is bound by 0.43 eV, but only 14% of it lies on its leading atom. The distortion that traps the hole costs 0.06 eV, so that its light would peak at 0.77 eV.", "The level (0/−1) is probably shallow, since nearly all of its depth is the correction for the cell's size. Only the nearest neighbours are listed, so longer bonds may be left out.", "The remaining notes are on the crystal's structure and ground state.", "At its size, the gap in r²SCAN+rVV10 is typically 20 to 40% too narrow, by our tests, and can be under half the real one."]}, "run_times": {"this_property": ["Our DFT code, r²SCAN single point, 2 runs (6 atoms): 5 s (98 k-points) and 9 s (432 k-points) on 4 vCPUs.", "Our DFT code, r²SCAN single point with band energies, 3 runs (6 atoms, 225 k-points): from 5 s (bands at 21 k-points) to 13 s (bands at 179 k-points) on 4 vCPUs (AMD EPYC), summing to 26 s.", "Our DFT code, HSE06 single point with band energies (6 atoms, 225 k-points, bands at 1 k-point): 59 s on 16 vCPUs (AMD EPYC).", "Our DFT code, HSE06 single point (6 atoms, 225 k-points): 38 s on 16 vCPUs (AMD EPYC).", "Our DFT code, r²SCAN single point with band energies (6 atoms, 225 k-points, bands at 4 k-points): 6 s on 4 vCPUs (AMD EPYC).", "Our DFT code, r²SCAN DFPT Γ-point phonons, permittivity and Born charges with their ground state (6 atoms, 225 k-points, further k-points of its own for the field's response): 25 s on 16 vCPUs (AMD EPYC).", "pydefect, finite-size charge corrections, 13 runs: 2 to 3 s each on 4 vCPUs, summing to 27 s.", "Its runs, timed or not, include those on the perfect crystal, and any on an element, but not those behind its hull of competing phases."]}}